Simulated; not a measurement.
{"film": "amorphous In–Ga–Zn oxide (In:Ga:Zn = 3:1:1)", "defect": "one F in place of an O", "method": "Plane-wave PAW DFT in our DFT code, at the one k-point (¼, ¼, ¼) and at the film's own fixed lattice. r²SCAN found the structures, with the middle of a smooth cutoff at 330 eV in the searches and then at 540 eV. HSE06, DD-PBE0 and HISS are single points at those structures, at 510 eV. DD-PBE0 has 1/ε∞ = 0.26 of exact exchange, by the film's calculated ε∞, and HISS is a double range-separated hybrid. An even number of electrons was relaxed without spin, and then tested for a lower magnetic state in r²SCAN, but not in the hybrids. \"HSE06, relaxed\" is no single point, but has each structure converged again in HSE06. At each charge DFT relaxed starting structures about the site. Where a first round of those gave a form of the wanted sort, with an even number of electrons, a learned potential proposed more. The lowest form of that sort was taken, which needn't be the lowest in the cell. Where hops were searched, it then settled, step by step, into any lower minimum that it reaches with its charge kept, either over less than 0.2 eV or, if that minimum is no hop away, by a way no higher than its lowest hop. The film wasn't annealed about it. At +1 it's the ion F⁻ at the chosen O's site, or within 2.5 Å of it. At −1, r²SCAN searched for a form that traps two further electrons on metals, of which one lies within 4.2 Å of that site or of the ion. Where there is none, or the level (+1/−1) lies over the conduction edge, it's a shallow donor as far as this search shows, and any such trap is at most metastable. Its starts had the ion at or beside its site, so that form and level are for an ion that has had no time to diffuse away. Parting into a neutral vacancy and a distant ion is often lower, and is estimated apart, where both were calculated. That adds the vacancy's formation energy to that of the added ion that is its cell's lowest in r²SCAN, with no interaction or barrier. Charge 0 wasn't searched, since all three traps of one electron that we tested gave it to the band in a larger cell. A formation energy has the Fermi level at the same method's conduction edge, counts F from ½F₂ and O from ½O₂ at rest, and has Kumagai and Oba's correction for a charge's images. A level (q/q′) is the Fermi level at which those charges' lowest forms tie. Unless they say otherwise, levels are counted from the same method's conduction edge in the perfect cell, with its atoms at rest, so a positive one is in the band. The valence edge is that cell's highest filled level, and a level under it means that the holes would rather be in the band. Two charges' forms may lie at different places, and what is calculated from both then includes the energy of that move. A site that has no such form, as one that traps nothing, has no value. Two sites that lead to one form count once. Each quantity is over the sites that have it in all the methods shown, if there are at least four, and a method that lacks over a fifth of its sites isn't shown. Any groups are by the metals about the defect's anion, or for a level or a filling about the O that was taken out.", "film's_making": "The film is modelled by 8 cubic, periodic and stoichiometric cells of 168 atoms, with no surface and no hydrogen of their own. A learned potential cooled each from a melt, at 10 K/ps from 1,900 to 700 K, at no pressure. r²SCAN relaxed the cells to zero pressure, though a cube keeps a shear stress of about 1 GPa, and aged them: it put a vacancy (neutral, and +2) or a proton at each O, or a hydride beside each metal atom, relaxed, undid that and relaxed again, and kept any form that was over 0.04 eV lower with no O–O or metal–metal bond. A wider search can still find lower ones. A sputtered or ALD film isn't made so, and its structure may differ.", "known_errors": {"levels": "At 30 sites of ten such defects in three compositions, r²SCAN's search was repeated with up to twice the starts and other random shakes. Of their 55 forms, 51 kept their energy within 0.05 eV. The other four differed by 0.3 to 0.5 eV (20 to 35% of r²SCAN's mean gap), two each way, so a search can miss a lower form. The two that fell were among the five traps beside F or Cl, so the level (+1/−1) may well be too high, there by 0.15 eV. In cells four times as large, relaxed again in r²SCAN at the lower cutoff and with no new search, 55 formation energies moved by 0.13 eV, and 39 levels by 0.12 (root mean squares; both about 9% of that gap). Those of charged added O, of two holes and of two trapped electrons moved by up to 0.5. At the same structures, 16 r²SCAN levels differed in VASP by 0.04 eV, and 47 formation energies by 0.08 (root mean squares; 3 and 6% of that gap). From each method's conduction edge, 27 two-electron levels of added O, and of N, F or Cl in an O's place, lay on average 0.60 eV higher in r²SCAN than in the RPA with G₀W₀'s edge, and 0.42 higher in HSE06 (20 and 14% of G₀W₀'s gap). DD-PBE0's and HISS's differed from the RPA's by 2 and 4% of it (root mean squares)."}, "lab_check": {"levels": "No energy or level of this defect in an amorphous film was compared with a measurement, so those and their trends with composition are unchecked. In crystals, the enthalpies of making ZnF₂ and GaF₃ from their metals' oxides and F₂, with O₂ given off, were compared with measured ones, at 298 K and with r²SCAN's harmonic modes. HSE06's were 2.5% off (0.05 eV for each F; a root mean square), within our bar of 0.2 eV, r²SCAN's and DD-PBE0's 3%, and HISS's 6%. In crystalline In₂O₃ and ZnO, r²SCAN's search found no form that traps further electrons. That agrees with measured films of In₂O₃ and (Mg,Zn)O, in which F is a shallow donor, though most of their F gives no carrier. HSE06's gap of amorphous InGaZnO₄ is 21% under measured ones, and DD-PBE0's and HISS's are 8 to 9% over."}, "density_g/cm³": 6.27, "sites": "16 in 8 cells, each an O that was chosen at random, apart from its cell's others", "of_which_are_in_a_lower_form_of_their_cell,_to_which_the_defect_led,_and_needn't_be_typical": 2, "of_which_had_their_hops_searched,_and_so_could_settle_lower": 16, "mean_gap_eV": {"r²SCAN": 1.17, "HSE06": 2.23, "DD-PBE0": 3.01, "HISS": 3.13, "HSE06, relaxed": 2.3}, "sites_with_a_form_from_r²SCAN's_search,_by_charge": {"+1": 16, "−1": 13}, "sites_with_no_trap_for_further_electrons_at_the_defect_in_r²SCAN,_which_alone_searched_them": 3, "sites_with_both_even_charges,_by_the_stablest_at_the_conduction_edge": {"r²SCAN": {"+1": 13}, "HSE06": {"+1": 13}, "DD-PBE0": {"+1": 13}, "HISS": {"+1": 13}, "HSE06, relaxed": {"+1": 13}}, "the level (+1/−1) from the conduction edge, in eV": {"sites": 13, "mean": {"r²SCAN": 1.21, "HSE06": 1.07, "DD-PBE0": 0.74, "HISS": 0.83, "HSE06, relaxed": 1.02}, "standard_deviation": {"r²SCAN": 0.33, "HSE06": 0.32, "DD-PBE0": 0.32, "HISS": 0.32, "HSE06, relaxed": 0.33}, "least": {"r²SCAN": 0.7, "HSE06": 0.53, "DD-PBE0": 0.2, "HISS": 0.26, "HSE06, relaxed": 0.48}, "most": {"r²SCAN": 1.64, "HSE06": 1.55, "DD-PBE0": 1.23, "HISS": 1.36, "HSE06, relaxed": 1.52}, "note": "It leaves out the 3 at which r²SCAN found no trap. At 11 of the 13 the trap is shallow in r²SCAN, and a larger cell may not hold it."}, "the formation energy at charge +1, in eV": {"sites": 16, "mean": {"r²SCAN": -1.55, "HSE06": -1.38, "DD-PBE0": -1.05, "HISS": -1.06, "HSE06, relaxed": -1.35}, "standard_deviation": {"r²SCAN": 0.31, "HSE06": 0.35, "DD-PBE0": 0.36, "HISS": 0.43, "HSE06, relaxed": 0.36}, "least": {"r²SCAN": -2.22, "HSE06": -2.07, "DD-PBE0": -1.74, "HISS": -1.75, "HSE06, relaxed": -2.06}, "most": {"r²SCAN": -1.03, "HSE06": -0.8, "DD-PBE0": -0.45, "HISS": -0.33, "HSE06, relaxed": -0.75}, "HSE06's_mean_by_the_metals": {"In2Zn": "-1.31 at 4 sites", "In3": "-1.47 at 3 sites"}, "note": "At 3 of the 16 sites r²SCAN found no trap for further electrons at the defect."}, "the formation energy at charge −1, in eV": {"sites": 13, "mean": {"r²SCAN": 0.82, "HSE06": 0.69, "DD-PBE0": 0.37, "HISS": 0.53, "HSE06, relaxed": 0.64}, "standard_deviation": {"r²SCAN": 0.63, "HSE06": 0.64, "DD-PBE0": 0.64, "HISS": 0.7, "HSE06, relaxed": 0.64}, "least": {"r²SCAN": -0.29, "HSE06": -0.56, "DD-PBE0": -0.9, "HISS": -0.96, "HSE06, relaxed": -0.58}, "most": {"r²SCAN": 1.7, "HSE06": 1.58, "DD-PBE0": 1.27, "HISS": 1.62, "HSE06, relaxed": 1.53}, "HSE06's_mean_by_the_metals": {"In3": "0.88 at 4 sites", "InZn": "0.62 at 4 sites"}, "note": "At 3 of the 16 sites r²SCAN found no trap for further electrons at the defect. At 11 of the 13 the trap is shallow in r²SCAN, and a larger cell may not hold it."}, "the Fermi level at which the ion at charge +1 would take two electrons and part into a neutral vacancy and a distant ion, from the conduction edge, in eV": {"sites": 13, "mean": {"r²SCAN": 1.05, "HSE06": 0.87, "DD-PBE0": 0.54, "HISS": 0.58, "HSE06, relaxed": 0.82}, "standard_deviation": {"r²SCAN": 0.3, "HSE06": 0.33, "DD-PBE0": 0.33, "HISS": 0.4, "HSE06, relaxed": 0.32}, "least": {"r²SCAN": 0.55, "HSE06": 0.33, "DD-PBE0": 0.01, "HISS": -0.01, "HSE06, relaxed": 0.3}, "most": {"r²SCAN": 1.53, "HSE06": 1.42, "DD-PBE0": 1.1, "HISS": 1.3, "HSE06, relaxed": 1.36}, "note": "At 5 of the 13 the vacancy is shallow in r²SCAN."}, "the energy of filling the same site's vacancy from ½F₂, from charge 0 to +1, with electrons at the conduction edge, in eV": {"sites": 12, "mean": {"r²SCAN": -5.17, "HSE06": -4.75, "DD-PBE0": -4.46, "HISS": -4.85, "HSE06, relaxed": -4.69}, "standard_deviation": {"r²SCAN": 0.55, "HSE06": 0.59, "DD-PBE0": 0.6, "HISS": 0.7, "HSE06, relaxed": 0.58}, "least": {"r²SCAN": -5.97, "HSE06": -5.61, "DD-PBE0": -5.32, "HISS": -5.79, "HSE06, relaxed": -5.58}, "most": {"r²SCAN": -4.19, "HSE06": -3.78, "DD-PBE0": -3.5, "HISS": -3.64, "HSE06, relaxed": -3.72}, "note": "Those that have it needn't be typical."}, "the energy of filling the same site's vacancy from ½F₂, from charge +2 to +1, with electrons at the conduction edge, in eV": {"sites": 12, "mean": {"r²SCAN": -4.33, "HSE06": -4.23, "DD-PBE0": -4.6, "HISS": -4.89, "HSE06, relaxed": -4.26}, "standard_deviation": {"r²SCAN": 0.48, "HSE06": 0.5, "DD-PBE0": 0.51, "HISS": 0.58, "HSE06, relaxed": 0.5}, "least": {"r²SCAN": -4.84, "HSE06": -4.8, "DD-PBE0": -5.18, "HISS": -5.57, "HSE06, relaxed": -4.81}, "most": {"r²SCAN": -3.34, "HSE06": -3.21, "DD-PBE0": -3.57, "HISS": -3.74, "HSE06, relaxed": -3.25}, "note": "Those that have it needn't be typical."}}